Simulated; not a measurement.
{"formula": "C26H28O4", "space_group": "P-1", "property": "refractive index and optical absorption", "method": {"name": "r²SCAN+rVV10 by independent particles, moved to HSE06's gap, without excitons, local fields, phonons or spin–orbit coupling", "program": "dft", "known_error": "In our tests on three crystals of molecules or rare-gas atoms the refractive index was 6 to 9% too high, partly because their relaxed cells are denser than the measured ones."}, "notes": ["Local fields, which are strong in a molecule or a molecular ion, would lower the index most along its bonds, and can halve the birefringence, though they hardly changed a carbonate's.", "The onsets rest on HSE06's gap, which is too narrow in such crystals, and leave out excitons, which lower a real edge and so take back much of that error, or reverse it. In our two tests, that gap lay 0.3 and 0.4 eV above the measured edge of absorption.", "Coordinates of k are in the reciprocal axes of the conventional cell.", "The remaining notes are on the crystal's structure and ground state.", "In a crystal of molecules, the gap in r²SCAN+rVV10 was typically 35 to 45% narrower than by G₀W₀ in our tests."], "structure": {"cell": {"a": 6.306, "b": 7.424, "c": 11.3, "alpha": 97.14, "beta": 97.16, "gamma": 99.9}, "sites": [["C", "2i", -0.0047, 0.1245, 0.3807], ["C", "2i", 0.0081, 0.6526, 0.096], ["C", "2i", 0.003, 0.2574, 0.4793], ["C", "2i", 0.011, 0.8029, 0.1913], ["C", "2i", 0.1841, 0.4524, 0.9568], ["C", "2i", 0.188, 0.9183, 0.2553], ["C", "2i", 0.1851, 0.0636, 0.3536], ["C", "2i", 0.1993, 0.3328, 0.5542], ["C", "2i", 0.2182, 0.6116, 0.0565], ["C", "2i", 0.2452, 0.8444, 0.9266], ["C", "2i", 0.2936, 0.4217, 0.2083], ["C", "2i", 0.3816, 0.1442, 0.4282], ["C", "2i", 0.3889, 0.2754, 0.5282], ["H", "2i", 0.1448, 0.6973, 0.5005], ["H", "2i", 0.099, 0.894, 0.949], ["H", "2i", 0.1499, 0.1827, 0.7882], ["H", "2i", 0.1592, 0.9344, 0.6756], ["H", "2i", 0.1537, 0.4362, 0.2548], ["H", "2i", 0.2028, 0.4348, 0.6324], ["H", "2i", 0.2008, 0.7427, 0.8444], ["H", "2i", 0.2518, 0.296, 0.1416], ["H", "2i", 0.3341, 0.4231, 0.9275], ["H", "2i", 0.3479, 0.8992, 0.2365], ["H", "2i", 0.3642, 0.9612, 0.9117], ["H", "2i", 0.4297, 0.4089, 0.274], ["H", "2i", 0.4577, 0.6681, 0.4137], ["H", "2i", 0.4708, 0.9019, 0.5916], ["O", "2i", 0.3467, 0.7694, 0.0234], ["O", "2i", 0.3646, 0.5807, 0.1555]], "relaxed_in": "r²SCAN+rVV10", "starting_structure": "a measured one from the Crystallography Open Database"}, "values": {"refractive_index_at_long_wavelengths": 1.82, "electronic_permittivity": 3.4, "refractive_index_at_589_nm": 1.92, "refractive_index_at_589_nm_by_polarisation": {"at 40° from c": 1.57, "at 16° from a": 1.8, "at 54° from c": 2.4}, "birefringence_at_long_wavelengths": 0.612, "birefringence_at_589_nm": 0.826, "abbe_number": 9.7, "onset_of_direct_absorption_at_1_per_μm_eV": 3.48, "onset_above_band_gap_eV": 0.09, "onset_of_direct_absorption_at_10_per_μm_eV": 3.6, "direct_absorption_at_589_nm_per_μm": 0, "efficiency_of_an_ideal_solar_cell_0.5_μm_thick_by_direct_absorption_percent": 1.4}, "ground_state": {"method": "r²SCAN+rVV10", "program": "dft", "energy_above_hull_meV_per_atom": 219, "magnetic_order": "none"}, "notes_on_the_results": {"notes": ["Every transition is moved up by 0.68 eV, which makes the least direct gap 3.41 eV, as in HSE06. That is also its band gap, to within 0.02 eV.", "The transition across r²SCAN+rVV10's least direct gap, at the zone-boundary point k = (0, 0, 0.5), is forbidden or nearly so: its Kane energy 2|p|²/m is under 0.01 eV. The first transition at that point whose mean Kane energy is 1 eV or more lies 0.27 eV higher.", "Some polarisation reaches 1 per μm at 3.44 eV, and at 4.77 eV all of them do, a spread of 1.32 eV. The first polarisation lies at 51° from b and the last at 41° from c, 84° apart. In between, the strongest absorption falls back to 1.3 per μm, at 4.44 eV.", "Up to 10 eV, the mean ε₂, smoothed by 0.1 eV, has peaks of 13 at 3.7 eV, 2.0 at 4.9 eV, 1.7 at 6.5 eV and 1.0 at 7.7 eV.", "The mean indices, the absorption, its onsets and the efficiency are from n and k averaged over the three principal polarisations, whose permittivities are the eigenvalues of the complex tensor. The electronic permittivity is the mean of those eigenvalues in the static limit, and so needn't be the mean index squared.", "The remaining notes are on the crystal's structure and ground state.", "Its volume ends 7% smaller than in the measured structure from which it began. The calculation leaves out thermal and zero-point expansion."]}, "run_times": {"this_property": ["HSE06 single point with band energies (58 atoms, 18 k-points, bands at 7 k-points): 25 s on 32 vCPUs (Intel Xeon).", "r²SCAN+rVV10 single point with independent-particle optics (58 atoms, 40 k-points, 20-point k-mesh for the optics, 209 bands, k·p interpolation between the k-points): 58 s on 16 vCPUs (Intel Xeon).", "r²SCAN+rVV10 single point with independent-particle optics (58 atoms, 40 k-points, 1 k-point for the optics, 79 empty bands): 36 s on 16 vCPUs (Intel Xeon).", "Together these used 38 vCPU-minutes."]}}